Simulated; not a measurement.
{"material": "amorphous SiO₂/largely crystalline HfO₂ with an oxide layer of 50% Dy and 50% Zr, at 3.6×10¹⁴ cations/cm²", "family": "thinner and thicker dipole layers between amorphous silica and largely crystalline hafnia", "design": {"dopant": "Dy", "codopant": "Zr", "share": 50, "cations": 4}, "added_cations_1e14_per_cm2": {"Dy": 1.81, "Zr": 1.81}, "method": "Learned potentials made this structure. NEP89 quenched the two films, and PET-MAD relaxed them, and then, with every mass set to 25 u, melted the middle of the stack at 5000 K, held it at 3200 K for 4.5 ps, cooled it to 1400 K in 9 ps and then to 100 K, and relaxed it. r²SCAN in our DFT code at 500 eV (PAW, Γ point, dipole correction) then relaxed it for up to 12 steps, towards 0.12 eV/Å. Atoms tagged 0 stayed where the potentials put them, and those tagged 2 moved as one body. The undoped stacks' and crystalline oxides' values were calculated beforehand in our DFT code, with the same PAW files. A threshold shift is the vacuum step of a blank, which is the same stack with a layer of HfO₂, less this stack's. The learned potential is poor for open 4f shells, so it melted Y in place of Dy, and only the DFT relaxation tells the two apart. There Dy is trivalent, with its 4f electrons held in the core, so their levels are left out of the gap. The blank's layer has as many cations as this one. What HSE06 adds to the blank is taken from a blank with eight. No cell was tested for whether bonds still join the silica to the hafnia.", "check_against_measurements": "At this dose the method failed its check. With La, Al and Y, mean shifts from the blank were 0.165 V off, where predicting no shift gives 0.166, though the three came out in the measured order. From the stack with no layer, which wasn't the check's zero, they were 0.05 V off. The measured values were interpolated or scaled from other doses, and the other elements and quantities are unchecked at this one. Measured with Dy alone, in other stacks: about −0.25 V from a 1 nm cap, of which an unknown share reached the interface (Van Elshocht et al., Journal of Vacuum Science and Technology B 27, 209, 2009). No measured shift was compared for Zr.", "limits": "There is no silicon channel, gate metal or fixed charge, and the layer was put at the interface by hand. The potentials have no explicit long-range electrostatics. PET-MAD's energies favour large dipoles more than r²SCAN's do, so it probably exaggerates differences between layers. The slab's free faces can set its gap. The melt's height is fixed by an assumed volume for each oxide, which the added thickness mostly repeats.", "note": "This is one small glass. Its step scatters from glass to glass by 0.6 to 1.2 V, depending on the layer, so only the mean of many is a prediction. A state's shares are as our DFT code divides it among the atoms, and another division would give other shares.", "caution": "Some of these results are doubtful; see the notes after them.", "zero_of_the_shifts": "The blank only adds HfO₂ to HfO₂, which should shift nothing, yet its vacuum step lies 0.21 ± 0.05 V from that of the stack with no layer, for an unknown cause. So the zero of these shifts is unsure by about that much, and those from the blank were mostly more negative than the measured ones. This layer's mean shift is negative from the blank and positive from the stack with no layer, so the calculation doesn't show which way it moves a threshold.", "threshold_shift_of_all_cells_V": {"mean": -0.064, "standard_error": 0.065, "cells": 128, "mean_from_the_stack_with_no_layer": 0.15}, "r2SCAN": {"vacuum_step_hafnia_less_silica_eV": -0.318, "slab_gap_eV": 4.214, "highest_filled_state_shares": {"O": 0.93, "Si": 0.01, "Hf": 0.02, "Zr": 0.04, "Dy": 0.01}, "lowest_empty_state_shares": {"O": 0.68, "Si": 0.3, "Hf": 0.0, "Zr": 0.0, "Dy": 0.01}, "threshold_shift_V": -1.192, "largest_force_left_eV_per_angstrom": 0.046, "dopants": {"Dy": {"effective_coordination_number": 4.88, "oxygen_bond_angstrom": 2.228, "share_of_its_oxygens_on_Si": 0.33, "share_of_its_oxygens_on_Hf": 0.56}, "Zr": {"effective_coordination_number": 4.85, "oxygen_bond_angstrom": 2.067, "share_of_its_oxygens_on_Si": 0.2, "share_of_its_oxygens_on_Hf": 0.6}}, "Si_O_Si_bridges": 46, "oxygens_on_one_Si": 4, "O_O_bonds": 0}, "structure_from_the_learned_potentials": {"cell_angstrom": [10.5, 10.5, 28.0], "elements": "O O O O O O Si O Si Si Si O O O O O Si Si Si O O O O O O Si Si Si O O O Si O O O O Si O O O O Si O O O O Si Si O O Si Si O O Si O O O O O Si Si Si Si O O O Si O O O Si O O Hf O O Hf O Hf O O O Hf O Hf O O O O Hf O Hf Hf Hf Hf O O O O O O Hf O O O Hf O Hf O O O O Hf O O Hf Hf O O O Hf O O Hf O Hf O O O Hf Hf O O O Hf Hf O O O O Hf O O O Zr O O O Dy O O Dy Zr O", "tags": "10111001101101000101001001100010000101111001000010001111001111100101010121112212222122111221211121121122211112112222121221122112211122122111222111111111111", "positions_angstrom": [[7.579, 2.55, 9.792], [5.072, 6.774, 6.496], [5.063, 6.609, 10.121], [7.7, 4.363, 11.548], [0.427, 8.166, 12.001], [7.881, 7.636, 6.158], [1.552, 8.604, 6.501], [6.539, 8.499, 11.009], [4.361, 5.192, 9.711], [4.148, 9.952, 6.334], [8.608, 0.501, 11.829], [3.131, 4.644, 10.603], [2.979, 3.093, 6.403], [3.621, 1.499, 12.749], [3.766, 5.393, 8.226], [9.77, 1.144, 8.59], [4.413, 2.364, 6.634], [6.399, 8.926, 12.563], [8.202, 1.289, 8.994], [5.609, 4.163, 9.793], [1.189, 4.68, 7.985], [5.832, 3.13, 6.326], [2.322, 9.892, 12.074], [2.469, 7.542, 7.366], [9.342, 5.638, 5.437], [0.686, 6.643, 11.612], [3.753, 0.142, 11.903], [9.357, 4.074, 5.884], [6.7, 7.83, 8.35], [0.802, 9.751, 7.364], [0.983, 6.561, 10.003], [0.252, 5.694, 8.846], [4.373, 0.968, 5.786], [9.897, 6.681, 7.845], [2.63, 5.498, 5.902], [7.827, 6.499, 10.155], [3.447, 0.871, 8.788], [8.552, 1.94, 12.538], [0.724, 9.84, 9.934], [5.773, 2.664, 11.935], [9.782, 5.854, 11.969], [7.42, 2.819, 6.606], [1.883, 1.278, 8.604], [1.245, 3.523, 12.351], [0.444, 3.66, 5.796], [4.423, 2.023, 8.223], [1.805, 4.212, 6.528], [0.62, 0.262, 8.604], [7.717, 9.965, 12.777], [3.784, 10.035, 7.926], [9.432, 7.019, 6.305], [6.34, 7.835, 6.772], [4.977, 9.751, 12.538], [9.687, 4.757, 9.664], [6.492, 7.357, 9.891], [1.913, 6.018, 12.445], [8.34, 2.939, 5.198], [7.462, 1.465, 7.54], [3.759, 4.119, 13.031], [3.88, 0.518, 10.318], [4.611, 2.729, 13.122], [8.726, 5.366, 10.815], [2.492, 4.508, 12.111], [3.541, 6.37, 6.951], [8.438, 3.956, 7.282], [8.154, 0.226, 10.273], [2.795, 9.296, 5.628], [6.625, 3.385, 10.783], [5.598, 9.187, 6.208], [10.169, 0.082, 12.175], [0.24, 7.899, 5.762], [0.833, 9.645, 11.53], [7.78, 3.119, 20.784], [0.826, 3.216, 17.077], [2.314, 6.605, 18.632], [8.772, 6.337, 17.046], [7.779, 10.12, 20.784], [3.941, 1.366, 21.281], [9.891, 1.544, 15.154], [1.276, 6.614, 22.376], [7.823, 1.368, 22.741], [10.308, 6.616, 20.982], [10.307, 3.116, 20.984], [7.507, 3.125, 18.709], [2.57, 4.865, 22.752], [1.276, 3.114, 22.376], [3.665, 1.382, 19.143], [3.639, 8.348, 19.156], [8.932, 1.413, 19.074], [7.823, 4.867, 22.739], [6.53, 3.114, 22.371], [1.152, 8.32, 18.814], [9.193, 4.866, 21.268], [2.28, 3.15, 18.652], [4.896, 4.773, 17.227], [7.506, 10.167, 18.674], [0.13, 1.365, 22.797], [1.136, 4.888, 18.973], [6.517, 7.36, 16.84], [5.384, 1.364, 22.802], [6.158, 5.152, 15.636], [6.052, 10.144, 17.244], [1.276, 10.114, 22.377], [0.129, 4.866, 22.798], [2.53, 6.618, 20.795], [6.367, 4.998, 18.619], [10.187, 4.855, 17.556], [8.9, 4.863, 19.159], [4.889, 1.323, 17.558], [10.306, 10.115, 20.985], [8.773, 10.315, 17.059], [3.648, 3.099, 17.148], [5.054, 10.115, 20.989], [6.53, 6.614, 22.37], [2.571, 1.368, 22.753], [5.383, 8.364, 22.802], [4.939, 8.456, 17.585], [9.193, 1.365, 21.269], [1.164, 1.378, 18.79], [2.528, 3.12, 20.793], [7.781, 6.619, 20.784], [7.499, 6.712, 18.636], [3.847, 6.623, 17.185], [2.571, 8.367, 22.75], [3.943, 8.365, 21.279], [8.922, 8.358, 18.923], [10.145, 8.322, 17.237], [5.383, 4.865, 22.802], [7.822, 8.366, 22.738], [8.77, 3.184, 17.135], [2.174, 10.076, 18.629], [10.197, 1.442, 17.326], [0.129, 8.364, 22.798], [5.054, 3.115, 20.989], [5.22, 2.632, 14.563], [6.53, 10.114, 22.371], [9.194, 8.365, 21.268], [0.81, 6.564, 17.071], [6.124, 2.954, 17.164], [6.337, 8.392, 19.095], [5.055, 6.614, 20.987], [3.941, 4.864, 21.28], [2.528, 10.121, 20.794], [3.664, 4.843, 19.084], [9.074, 8.322, 15.389], [8.662, 10.406, 14.922], [3.598, 10.099, 17.189], [8.666, 4.779, 14.585], [7.138, 0.888, 15.159], [9.98, 3.255, 13.495], [6.367, 1.372, 19.024], [6.656, 7.805, 13.705], [7.18, 3.114, 15.231], [7.606, 6.581, 15.203], [0.738, 10.074, 17.045]]}, "structure_after_r2SCAN": {"cell_angstrom": [10.5, 10.5, 28.0], "elements": "O O O O O O Si O Si Si Si O O O O O Si Si Si O O O O O O Si Si Si O O O Si O O O O Si O O O O Si O O O O Si Si O O Si Si O O Si O O O O O Si Si Si Si O O O Si O O O Si O O Hf O O Hf O Hf O O O Hf O Hf O O O O Hf O Hf Hf Hf Hf O O O O O O Hf O O O Hf O Hf O O O O Hf O O Hf Hf O O O Hf O O Hf O Hf O O O Hf Hf O O O Hf Hf O O O O Hf O O O Zr O O O Dy O O Dy Zr O", "tags": "10111001101101000101001001100010000101111001000010001111001111100101010121112212222122111221211121121122211112112222121221122112211122122111222111111111111", "positions_angstrom": [[7.495, 2.484, 9.841], [5.072, 6.774, 6.496], [5.109, 6.599, 10.118], [7.702, 4.442, 11.505], [0.451, 8.143, 11.967], [7.881, 7.636, 6.158], [1.552, 8.604, 6.501], [6.288, 8.775, 10.798], [4.396, 5.195, 9.709], [4.148, 9.952, 6.334], [8.557, 0.548, 11.671], [3.185, 4.681, 10.623], [2.979, 3.093, 6.403], [3.509, 1.653, 12.62], [3.766, 5.393, 8.226], [9.77, 1.144, 8.59], [4.413, 2.364, 6.634], [6.251, 9.143, 12.374], [8.202, 1.289, 8.994], [5.6, 4.118, 9.838], [1.189, 4.68, 7.985], [5.832, 3.13, 6.326], [2.185, 10.027, 12.109], [2.469, 7.542, 7.366], [9.342, 5.638, 5.437], [0.745, 6.636, 11.594], [3.614, 0.239, 11.89], [9.357, 4.074, 5.884], [6.7, 7.83, 8.35], [0.802, 9.751, 7.364], [1.027, 6.53, 9.986], [0.252, 5.694, 8.846], [4.373, 0.968, 5.786], [9.897, 6.681, 7.845], [2.63, 5.498, 5.902], [7.842, 6.752, 10.357], [3.447, 0.871, 8.788], [8.694, 2.039, 12.206], [0.674, 9.858, 9.944], [5.84, 2.824, 12.178], [9.848, 5.83, 11.934], [7.42, 2.819, 6.606], [1.883, 1.278, 8.604], [1.28, 3.597, 12.238], [0.444, 3.66, 5.796], [4.423, 2.023, 8.223], [1.805, 4.212, 6.528], [0.62, 0.262, 8.604], [7.491, 10.228, 12.608], [3.784, 10.035, 7.926], [9.432, 7.019, 6.305], [6.34, 7.835, 6.772], [4.812, 9.876, 12.555], [9.59, 4.846, 9.621], [6.46, 7.467, 9.904], [1.979, 6.074, 12.447], [8.34, 2.939, 5.198], [7.462, 1.465, 7.54], [3.762, 4.195, 13.111], [3.838, 0.518, 10.308], [4.513, 2.753, 13.218], [8.705, 5.488, 10.811], [2.541, 4.561, 12.119], [3.541, 6.37, 6.951], [8.438, 3.956, 7.282], [8.156, 0.135, 10.146], [2.795, 9.296, 5.628], [6.623, 3.391, 10.863], [5.598, 9.187, 6.208], [9.998, -0.055, 12.204], [0.24, 7.899, 5.762], [0.743, 9.648, 11.539], [7.678, 3.632, 20.303], [0.723, 3.695, 16.618], [2.208, 7.106, 18.161], [8.68, 6.831, 16.656], [7.678, 10.633, 20.304], [3.84, 1.878, 20.8], [10.021, 1.901, 14.786], [1.174, 7.127, 21.896], [7.722, 1.88, 22.26], [10.206, 7.129, 20.502], [10.205, 3.629, 20.504], [7.405, 3.615, 18.256], [2.469, 5.378, 22.272], [1.174, 3.627, 21.896], [3.586, 1.904, 18.575], [3.547, 8.88, 18.668], [8.828, 1.912, 18.624], [7.721, 5.38, 22.259], [6.429, 3.627, 21.89], [1.061, 8.818, 18.371], [9.092, 5.378, 20.788], [2.212, 3.653, 18.171], [4.798, 5.334, 16.803], [7.372, 10.673, 18.197], [0.028, 1.878, 22.316], [1.047, 5.385, 18.492], [6.359, 7.726, 16.41], [5.282, 1.877, 22.321], [6.013, 5.547, 15.111], [5.974, 10.616, 16.684], [1.175, 10.627, 21.896], [0.028, 5.379, 22.318], [2.428, 7.131, 20.314], [6.278, 5.514, 18.205], [10.098, 5.337, 17.086], [8.821, 5.326, 18.685], [4.792, 1.83, 16.888], [10.204, 10.627, 20.505], [8.724, 10.756, 16.651], [3.526, 3.727, 16.652], [4.952, 10.628, 20.508], [6.428, 7.127, 21.889], [2.469, 1.881, 22.273], [5.281, 8.877, 22.321], [4.833, 8.958, 17.089], [9.092, 1.878, 20.788], [1.082, 1.878, 18.351], [2.427, 3.632, 20.313], [7.679, 7.132, 20.303], [7.384, 7.216, 18.21], [3.71, 7.146, 16.709], [2.469, 8.88, 22.27], [3.841, 8.877, 20.799], [8.823, 8.845, 18.499], [10.07, 8.806, 16.853], [5.282, 5.378, 22.321], [7.721, 8.879, 22.258], [8.649, 3.62, 16.654], [2.12, 10.588, 18.148], [10.129, 1.919, 16.93], [0.027, 8.876, 22.318], [4.953, 3.628, 20.508], [4.948, 2.468, 14.706], [6.429, 10.626, 21.89], [9.092, 8.878, 20.788], [0.709, 7.052, 16.612], [6.011, 3.534, 16.764], [6.227, 8.915, 18.602], [4.953, 7.127, 20.507], [3.84, 5.377, 20.8], [2.427, 10.634, 20.314], [3.573, 5.378, 18.632], [8.99, 8.755, 14.974], [8.729, 10.814, 14.556], [3.496, 10.581, 16.665], [8.639, 5.144, 14.33], [7.284, 1.444, 14.714], [9.946, 3.509, 13.284], [6.264, 1.854, 18.452], [6.57, 7.933, 13.35], [7.073, 3.576, 14.893], [7.556, 6.93, 14.856], [0.666, 10.549, 16.615]]}, "notes_on_the_results": {"known_limit": "Where our DFT code holds a lanthanide's 4f shell in the core, it uses pslibrary's PAW files with an added f projector. That projector was set by agreement with VASP, so a repeat in VASP isn't wholly independent. "}, "run_times": ["melt and quench of 2 cells with the learned potential PET-MAD, 64 runs (155 atoms): 1,913 to 5,503 s each on 4 vCPUs (AMD EPYC, Intel Xeon).", "r²SCAN relaxation in our DFT code, 128 runs (155 atoms): 96 to 713 s each on 16 vCPUs (AMD EPYC, Intel Xeon).", "HSE06 single point in our DFT code, 4 runs (155 atoms): 552 to 812 s each on 16 vCPUs (AMD EPYC)."]}